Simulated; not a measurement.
{"formula": "K2Cl3F6", "space_group": "P-1", "property": "magnetic ground state among collinear orders", "method": {"name": "r²SCAN", "program": "dft", "known_error": "On insulators without a U in our tests, it told rightly whether a magnet has a net moment or is an antiferromagnet in 124 of 135, missed measured ordered moments by 0.4 μB on average, and gave an order to 9 of 22 that really have none. Its competing phases and elements may have used any of our builds. Put on one zero, their energies agreed within 0.13 meV per atom in nine of ten, but about one magnetic run in fifty ended in another state."}, "notes": ["The moments are spins alone, and a site's is that within a sphere whose radius is about 0.4 of its atom's shortest bond.", "A label such as Cl2 counts that element's sites, in the structure's order."], "caution": "Some of these results are doubtful; see the notes after them.", "values": {"magnetic_order": "antiferromagnetic", "kind_of_order_is_decided_in_this_method": false, "net_moment_μB_per_formula_unit": 0.0, "site_moments_μB": {"Cl2": [0.14, -0.14], "F2": [0.03, -0.03]}}, "structure": {"cell": {"a": 4.589, "b": 6.974, "c": 7.365, "alpha": 67.42, "beta": 83.79, "gamma": 78.69}, "sites": [["K", "2i", 0.2951, 0.4795, 0.7995], ["Cl", "1a", 0, 0, 0], ["Cl", "2i", 0.342, 0.0098, 0.3309], ["F", "2i", 0.1727, 0.7277, 0.0347], ["F", "2i", 0.2659, 0.2985, 0.2259], ["F", "2i", 0.4143, 0.7249, 0.4289]], "relaxed_in": "r²SCAN", "starting_structure": "a calculated one from the Alexandria database"}, "ground_state": {"method": "r²SCAN", "program": "dft", "energy_above_hull_meV_per_atom": 27}, "notes_on_the_results": {"notes": ["The crystal's relaxation began in space group C2/c with 22 atoms in the primitive cell, and didn't keep that symmetry.", "The magnetic order is undecided, since the lowest states are too close to rank with confidence. One of them has a net moment of 0.5 μB per formula unit, and the values are for another. Spins are parallel out to 4.59 Å, and opposed in all of the Cl2–Cl2 pairs at 4.98 Å and in all at 6.13 Å.", "This is the lowest state found from 17 collinear starts. With the two compared states relaxed and with the full k-points, this state lies 155 meV per magnetic atom below parallel spins. The atoms that count as magnetic here are 2/3 of the Cl.", "A start with parallel spins that is relaxed from this order's structure ends 14.5 meV per magnetic atom above it. So the larger difference holds a change of structure, and isn't only a coupling of the spins.", "In r²SCAN, a gap as narrow as this crystal's is often half the real one, or less."]}}